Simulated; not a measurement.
{"formula": "Li3SbO4", "space_group": "P2/c", "property": "point defect", "of": {"defect": "Mg on Li's site", "site": ["Li", "2e", 0, 0.0709, 0.25]}, "method": {"name": "HSE06 supercell at one k-point, with the atoms held where r²SCAN left them after a search in PBEsol, and corrected for its size", "program": "VASP 6.6.1, with our DFT code for the band gap and the permittivities, and pydefect 0.10.1 for the correction"}, "notes": ["VASP then ran HSE06 on four of the defect's structures and on the perfect cell, with the atoms held. Those are the states that were stable in r²SCAN or might become so, and the hybrid hasn't tested any other charge. The valence-band top is the perfect cell's highest level, moved by r²SCAN's step from its k-point to the true top, and the gap of 5.1 eV is HSE06's by our DFT code. These values leave out spin–orbit coupling, which hardly changes the ground state's gap.", "This Mg has its usual valence at a charge of +1, so at −1 the last electrons may be trapped on the host's atoms beside it, or lie in its own 3s shell. Only the nearest neighbours are listed, so longer bonds may be left out.", "The remaining notes are on the crystal's structure and ground state.", "The gap in r²SCAN is typically 20 to 30% too narrow, by our tests."], "caution": "Some of these results are doubtful; see the notes after them.", "values": {"host_band_gap_eV": 5.15, "stable_charges": null, "transition_levels": [{"charges": "+1/-1", "above_valence_band_eV": null, "below_conduction_band_eV": null}]}, "structure": {"cell": {"a": 5.113, "b": 6.079, "c": 5.113, "beta": 108.54}, "sites": [["Li", "2e", 0, 0.0709, 0.25], ["Li", "2e", 0, 0.6469, 0.25], ["Li", "2f", 0.5, 0.8891, 0.25], ["Sb", "2f", 0.5, 0.3555, 0.25], ["O", "4g", 0.255, 0.1386, 0.0227], ["O", "4g", 0.2762, 0.3977, 0.5061]], "relaxed_in": "r²SCAN", "starting_structure": "a measured one from the Crystallography Open Database"}, "ground_state": {"method": "r²SCAN", "program": "our DFT code", "energy_above_hull_meV_per_atom": 0, "magnetic_order": "none"}, "notes_on_the_results": {"notes": ["Charges from +1 to −1 were calculated, in a supercell of 96 atoms whose images lie 9.9 Å apart. There, at one mean-value k-point, away from Γ, VASP relaxed 13 defect structures with PBEsol, and then, with r²SCAN, the best at each charge that the defect held. A relaxation stops, often at its first step in the second functional, once it is predicted to gain under 4 meV more in the first or 8 meV in the second, and that gain is counted. One that runs out of steps may have up to 50 meV left. The size correction (after Kumagai and Oba) uses a static permittivity of 11.6 to 14.1 by axis. Of three sites it is on the one that is lowest at a charge of +1, by 0.03 and 0.05 eV in PBEsol. Its other charges were started only there, and on another site its levels may differ.", "As the Fermi level rises through the gap, the defect's charge seems to go from +1 to −1. (+1/−1) isn't settled: at a charge of 0, the study in r²SCAN, with self-interaction taken out, traps its electron, and the hybrid binds it less than that study does, and by under 0.6 eV if at all, on a structure from that study. Whatever that state's energy, the charges +1 and −1 cross 4.60 eV above the valence-band top and 0.55 eV below the conduction-band bottom, so the donor level is at least that deep. The charge of −1 may not be stable at all, since the state at a charge of 0 may lie lower.", "Counting from the valence-band top, the study from r²SCAN's energies, in the same gap, has (+1/0) at 4.36 eV; (0/−1) unsettled at 4.80 eV. That study's energy at a charge of 0 isn't plain r²SCAN's, whose self-interaction tends to spread a carrier. The trapped electron's energy is taken from its orbital, as calculated in the same structure without that carrier. Not all of that study's levels are settled.", "At a charge of +1, it has 6 O at 2.01 to 2.40 Å, where Li had 6 O at 2.03 to 2.55 Å. At a charge of −1, it has 6 O at 1.98 to 2.40 Å, where Li had 5 O at 2.03 to 2.55 Å.", "With self-interaction taken out, the study in r²SCAN traps an electron 0.79 eV from the conduction-band bottom, at a charge of 0. Methods can differ by half an eV or more on such a carrier, even on one structure.", "At a charge of −1 the extra electrons spread widely from each of the search's usual starting structures that settled in PBEsol, whose conduction band lies too low. So four distorted starting structures were relaxed again at a k-point where that band lies 0.40 eV higher. The lowest structure that kept those electrons localised was relaxed in r²SCAN at the usual k-point, and kept them there too.", "These further numbers aren't settled. A state at a charge of 0 isn't counted, since a carrier is bound less than in r²SCAN with its self-interaction taken out. If it is counted, then by HSE06's own states, at +1, 0 and −1, the metastable (+1/0) lies 0.21 eV below the conduction-band bottom.", "HSE06 often makes so wide a gap too narrow, by a few tenths of an eV or, in the widest, by over 2 eV, so levels may lie further from one edge or both than is given, and one just inside the true gap may be missed."], "on_the_method": {"known_error": "Twenty donors' levels were 0.13 eV from measured ones on average, but the eight deeper than 0.1 eV were 0.3 off and the worst 1.2."}}, "run_times": {"this_property": ["Our DFT code, r²SCAN single point (16 atoms, 60 k-points): 8 s on 4 vCPUs (Intel Xeon 6975P-C).", "Our DFT code, HSE06 single point with band energies (16 atoms, 45 k-points, bands at 2 k-points): 59 s on 16 vCPUs (Intel Xeon).", "Our DFT code, r²SCAN single point with band energies (16 atoms, 126 k-points, bands at 4 k-points): 13 s on 4 vCPUs (Intel Xeon 6975P-C).", "Our DFT code, r²SCAN DFPT Γ-point phonons, permittivity and Born charges with their ground state (16 atoms, 60 k-points, further k-points of its own for the field's response): 26 s on 16 vCPUs (AMD EPYC).", "pydefect, finite-size charge corrections, 18 runs: 2 to 4 s each on 4 vCPUs (AMD EPYC), summing to 50 s.", "Its runs, timed or not, include those on the perfect crystal, and the semilocal search for the defect's structures."]}}